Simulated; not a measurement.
{"fragment": "CH3C(O)CHC(CH2)O", "formula": "C5H6O2", "face": "θ-CuAl₂(001)", "about": "Part of a network of reactions for the thermal atomic layer deposition of CuAl2 on itself. The slab was cut from the crystal at rev-vdW-DF2's lattice (a = 6.044, c = 4.870 Å), and is 7.1 Å thick, with its lowest 55% of atoms held and Al outermost. In rev-vdW-DF2 it had the lowest surface energy of 29 endings of 9 low-index faces that aren't polar, each in its smallest cell, at chemical potentials midway between those of the film's equilibria with its two neighbouring solids. In rev-vdW-DF2's tests of this slab with Cl, CO and an adatom, a finer k-mesh than the energies' moved an energy of adsorption by up to 0.07 eV (5.8%), a wider cell (where the site was the same) by 0.02 eV (1.8%), and more held layers by 0.10 eV (8.0%), where the percentages are of those energies' mean size. The film is taken to be this form of the crystal, though it may grow in another, or be amorphous.", "method": "Plane-wave PAW DFT. rev-vdW-DF2 made the structures and vibrations, from starts that learned potentials proposed, and r²SCAN+rVV10, optB88-vdW and RPBE are single points on those structures. optB88-vdW is close kin to rev-vdW-DF2, so their agreement shows little, and RPBE has no dispersion, so it binds large fragments too weakly. A star marks what is adsorbed. Each fragment is alone in its cell on a clean face, where a film that grows is crowded and rough. Energies are electronic, with no zero-point energy unless they say so. The slab is Al64Cu24, with its lowest 48 atoms held, in a cell of 1.46 nm² by 25 Å, with a dipole correction. Its k-mesh is 3×3 for structures and 3×3 for energies, which are extrapolated from a Gaussian smearing of 0.2 eV. Each energy had a search for lower electronic states. rev-vdW-DF2's also tested for a magnet, and the other methods have spin only where it found one. Free molecules and solids were relaxed in rev-vdW-DF2 too, in cells and meshes of their own, and each method has one cutoff for them and the slab. Atoms count as bonded within 1.22 times the sum of their covalent radii plus 0.1 Å, and hollows of different stacking aren't told apart. Wavenumbers are with the slab held still, so by the reduced mass the stretch of a bond to one of its atoms is too low, by up to about half where that atom is much the lighter.", "search": "The learned potential PET-MAD relaxed 112 starts, which were made by docking it at random sites. It then tried 96 changes to the lowest. Another learned potential relaxed 144 more starts. DFT relaxed 5 of the proposed structures.", "known_errors": ["Against 9 binding energies of H, O and small molecules on Ru, Rh and Ir, derived from measurements, the mean absolute error was 0.33 eV (29% of the mean size) in rev-vdW-DF2, 0.49 (43%) in r²SCAN+rVV10, 0.33 (29%) in optB88-vdW and 0.29 (25%) in RPBE. In rev-vdW-DF2, all of them were too strong. RPBE's error is mostly that of NH₃ and two alkanes, which it binds too weakly or not at all. In rev-vdW-DF2, 7 differences between them of over 0.2 eV (0.61 on average) were 25% off, and 100% had the right sign. So rev-vdW-DF2 missed our pass mark (0.2 eV and 25%, with differences under 50% off and 85% right in sign). Trends between faces are barely tested. No measured case had a halogen, a precursor or a large ligand, or was on Mo or a compound.", "A random 75 early fragments were searched again, about three times as hard and from another seed. In rev-vdW-DF2 that found a state over 0.1 eV lower (3% of a mean formation energy) in 6 of them, by at most 0.8 eV. The larger ones among them had had about 50 to 65 starts on PET-MAD, where later ones have 112."], "first_starts_that_became_something_else_on_PET-MAD": {"CH3C(O)CHCCH2* + O*": 11, "[CH3][C]1([O])[CH]2[CH2][C]21[O]*": 1, "cyclo[C(CH3)(O)CH2C(O)CH]*": 1, "cyclo[C(O)CH(C(CH3)(O))CH2]*": 1}, "formation_energy_eV": {"reaction": "5 CH4(g) + 2 H2O(g) → CH3C(O)CHC(CH2)O* + 9 H2(g)", "rev-vdW-DF2": 2.59, "r²SCAN+rVV10": 3.18, "optB88-vdW": 2.25, "RPBE": 4.76, "range": "2.51 eV, 79% of their mean size (0.93 eV without RPBE)", "signs": "agree"}, "in_rev-vdW-DF2": {"bonded": "C to 1 Al (×2); O to 1 Al; C to 2 Al; O to 2 Al", "bonds_to_the_slab_Å": {"C1–Al(s)": [2.13], "O5–Al(s)": [1.86], "C6–Al(s)": [2.23], "C8–Al(s)": [2.07, 2.52], "O13–Al(s)": [1.82, 1.92]}, "own_bonds_Å": {"C1–C4": 1.44, "C4–O5": 1.33, "C4–C6": 1.42, "C6–C8": 1.51, "C8–C9": 1.51, "C8–O13": 1.54}, "bader_charge_e": -3.21, "bader_charges_e": {"C1": -0.51, "C4": 0.61, "O5": -1.36, "C6": -0.39, "C8": -0.23, "C9": 0.03, "O13": -1.42}, "work_function_eV": {"clean": 4.06, "with_it": 3.9}, "largest_move_of_a_slab_atom_Å": 0.53, "poses_and_their_eV_above_it_on_the_structures_mesh": [["C to 1 Al (×2); O to 1 Al; C to 2 Al; O to 2 Al", 0.0], ["C to 1 Al (×3); O to 1 Al; O to 2 Al", 0.27], ["C to 1 Al (×2); O to 1 Al; C to 2 Al; O to 2 Al", 0.3], ["C to 1 Al (×2); O to 1 Al (×2)", 0.53]], "structure_Å": "C1 0.00 0.00 2.34; H2 -0.83 -0.44 2.90; H3 0.21 1.04 2.63; C4 1.16 -0.85 2.23; O5 2.30 -0.32 1.79; C6 1.06 -2.26 2.28; H7 0.34 -2.67 3.01; C8 2.21 -3.15 1.89; C9 2.94 -3.81 3.04; H10 3.70 -4.52 2.69; H11 3.44 -3.04 3.64; H12 2.23 -4.35 3.70; O13 1.46 -4.26 1.13; Al(s) -0.61 -0.08 0.30; Al(s) 2.39 0.72 0.25; Al(s) 0.23 -3.01 0.35; Al(s) 3.32 -2.26 0.38; Al(s) 2.35 -5.27 -0.10"}, "run_times": ["a search for a fragment's poses with the learned potential PET-MAD (101 atoms): 856 s on 16 vCPUs (AMD EPYC).", "relaxations with a learned potential, and not DFT (101 atoms): 21 s on one shared H100.", "rev-vdW-DF2 relaxation of a slab, 6 runs (88 to 101 atoms): 45 to 378 s each on 16 vCPUs (AMD EPYC).", "rev-vdW-DF2 single point on a slab, with a search for lower electronic states, 3 runs (88 to 101 atoms): 29 to 384 s each on 16 vCPUs (AMD EPYC).", "r²SCAN+rVV10 single point on a slab, with a search for lower electronic states, 2 runs (88 to 101 atoms): 112 to 198 s each on 16 vCPUs (AMD EPYC).", "optB88-vdW single point on a slab, with a search for lower electronic states, 2 runs (88 to 101 atoms): 32 to 61 s each on 16 vCPUs (AMD EPYC).", "RPBE single point on a slab, with a search for lower electronic states, 2 runs (88 to 101 atoms): 34 to 51 s each on 16 vCPUs (AMD EPYC).", "rev-vdW-DF2 force constants of an adsorbate by finite differences in the DFT code, 3 runs (101 atoms): 663 to 1,099 s each on 16 vCPUs (AMD EPYC)."]}